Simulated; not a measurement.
{"formula": "AgBiS2", "space_group": "C2/c", "property": "refractive index and optical absorption", "method": {"name": "r²SCAN with spin–orbit coupling, by independent particles, with the shift that would give HSE06's gap without the coupling, and without excitons, local fields or phonons", "program": "dft", "known_error": "In our tests it missed 15 measured gaps of compounds of Tl, Pb or Bi by 0.4 eV on average, mostly too low, and eight refractive indices were 4% too high."}, "notes": ["Each transition is smeared by 0.1 eV, which limits how well an onset is placed.", "The remaining notes are on the crystal's structure and ground state.", "r²SCAN puts Cu's and Ag's filled d levels too high, so such a compound's gap is typically 0.6 to 1.1 eV too narrow, and can close.", "With spin–orbit coupling a gap in r²SCAN is usually too narrow, so it needn't be nearer the real one than the gap without."], "values": {"refractive_index_at_long_wavelengths": 3.37, "electronic_permittivity": 11.3, "refractive_index_at_589_nm": 4.45, "refractive_index_at_589_nm_by_polarisation": {"along a": 4.23, "along b": 4.31, "perpendicular to the ab plane": 4.82}, "birefringence_at_long_wavelengths": 0.309, "birefringence_at_589_nm": 0.594, "abbe_number": null, "onset_of_direct_absorption_at_1_per_μm_eV": 1.56, "onset_above_band_gap_eV": 0.15, "onset_of_direct_absorption_at_10_per_μm_eV": 1.97, "direct_absorption_at_589_nm_per_μm": 19, "efficiency_of_an_ideal_solar_cell_0.5_μm_thick_by_direct_absorption_percent": 26.9}, "structure": {"cell": {"a": 13, "b": 4.301, "c": 13.705, "beta": 99.47}, "sites": [["Ag", "4a", 0, 0, 0], ["Ag", "4e", 0, 0.5139, 0.25], ["Bi", "8f", 0.2475, 0.0273, 0.3752], ["S", "8f", 0.108, 0.3628, 0.9227], ["S", "8f", 0.1366, 0.1076, 0.1952]], "relaxed_in": "r²SCAN", "starting_structure": "a calculated one from the Alexandria database"}, "ground_state": {"method": "r²SCAN", "program": "dft", "energy_above_hull_meV_per_atom": 10, "magnetic_order": "none"}, "notes_on_the_results": {"notes": ["Every transition is moved up by 0.46 eV, which without the coupling would make the least direct gap 1.89 eV, as in HSE06. The coupling narrows r²SCAN's least direct gap by 0.34 eV, to 1.10 eV, which the shift makes 1.55 eV. It narrows r²SCAN's band gap by 0.32 eV, and the same change turns the 1.73 eV in HSE06 into 1.41 eV.", "Some polarisation reaches 1 per μm at 1.55 eV, and at 1.78 eV all of them do, a spread of 0.23 eV. The first polarisation lies at 23° from c and the last at 14° from a, 90° apart.", "Up to 9 eV, the mean ε₂, smoothed by 0.1 eV, has a peak of 14 at 3.0 eV.", "Light of 589 nm lies above the direct gap, so the index there is the real part of a complex one, which we haven't tested and which can change fast with the wavelength. The mean index doesn't rise from 656 nm to 486, where it is 4.26 and 3.99, so it has no Abbe number.", "Sunlight (AM1.5G) offers 32.5 mA/cm² above the band gap of 1.41 eV, of which a film 500 nm thick on a mirror, with no reflection at its front, absorbs 26.4 by direct transitions. With only the radiative loss of a perfect absorber with that gap, a film's efficiency would be 26.9%.", "Without the coupling, by the same functional and shift, absorption would reach 1 per μm at 1.96 eV, which is 0.23 eV above its band gap of 1.73 eV; the spread between polarisations would be 0.25 eV; at 589 nm the absorption would be 2.2 per μm and the index 3.95; a film's efficiency would be 20.5%.", "The remaining notes are on the crystal's structure and ground state.", "The crystal lies 10 meV per atom above another structure of this formula, one from our own calculations in space group P3_121."]}, "run_times": {"this_property": ["r²SCAN single point (16 atoms, 36 k-points): 13 s on 4 vCPUs (AMD EPYC).", "HSE06 single point with band energies (16 atoms, 54 k-points, bands at 9 k-points): 32 s on 32 vCPUs (AMD EPYC).", "r²SCAN+SOC single point with band energies (16 atoms, 36 k-points, with a search for the band edges over many further k-points): 24 s on 16 vCPUs (AMD EPYC).", "r²SCAN+SOC single point with independent-particle optics (16 atoms, 96 k-points, 768-point k-mesh for the optics, 324 bands): 13 min on 16 vCPUs (AMD EPYC).", "r²SCAN single point with independent-particle optics (16 atoms, 96 k-points, 768-point k-mesh for the optics, 162 bands): 73 s on 16 vCPUs (AMD EPYC).", "r²SCAN single point with independent-particle optics (16 atoms, 48 k-points, 24-point k-mesh for the optics, 162 bands, k·p interpolation between the k-points): 82 s on 4 vCPUs (AMD EPYC).", "Together these used 4.3 vCPU-hours."]}}